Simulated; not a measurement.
{"formula": "Ba2Mg15Zn2", "space_group": "R-3m", "property": "optical response and colour of a metal", "method": {"name": "r²SCAN", "program": "dft", "known_error": "In our tests on 21 metals, its reflectance near 633 nm missed the measured one by 4 percentage points in the median, but by 19 to 28 in copper, TiN and AuAl₂, and in an earlier test by 38 in VN."}, "notes": ["The spectrum is that of independent particles, without local fields or spin–orbit coupling. The free electrons' damping isn't calculated, but taken as 0.1 eV. The transitions between bands are smeared by 0.1 eV, and their lifetimes, which would smooth peaks and dips, are left out.", "A reflectance is a flat surface's at normal incidence, and the colour is that of its mirror reflection in daylight. They and ε are means over polarisations. The film is free-standing and has that mean ε, and the sunlight is AM1.5G. The sphere is far smaller than the wavelength, and a value for a range is a mean over photon energy.", "The lowest plasmon is taken as the first energy at which ε₁ rises through zero with an ε₂ under 2, or under 5 if that zero is sharp. The strongest peak of energy loss can lie far higher. Over 8 eV ε₁ often grazes zero, so the plasmon can be many eV wide, and another zero could have counted. Its energy hasn't been tested against measurement."], "values": {"unscreened_plasma_energy_of_free_electrons_eV": 3.24, "least_unscreened_plasma_energy_over_polarisations_eV": 3.02, "polarisation_of_plasmon_and_onset": "along c", "lowest_plasmon_eV": 9.98, "interband_onset_eV": null, "reflectance_percent": {"450 nm": 77, "550 nm": 77, "633 nm": 78, "650 nm": 78}, "permittivity_at_633_nm": {"ε1": -22, "ε2": 18}, "interband_ε2": {"0.5 eV": 109, "0.75 eV": 56, "1 eV": 53, "1.25 eV": 44, "1.5 eV": 38, "2 eV": 17, "3 eV": 5.9, "5 eV": 1.2}, "plasmonic_quality_−ε1/ε2_at_633_nm": 1.2, "colour_CIELAB": {"L*": 91, "a*": 1, "b*": 1, "C*": 1}, "sunlight_absorbed_by_an_opaque_piece_percent": 23, "daylight_through_a_10_nm_film_percent": 23, "width_of_hyperbolic_range_eV": 0.0, "absorption_of_a_small_sphere_in_water_um2_per_um3": {"400 to 700 nm": 12, "700 to 1350 nm": 2.9}, "mean_interband_ε2_from_800_to_2500_nm": 54}, "structure": {"cell": {"a": 10.467, "c": 15.342}, "sites": [["Ba", "6c", 0, 0, 0.3338], ["Mg", "9d", 0.5, 0, 0.5], ["Mg", "18f", 0.2874, 0, 0], ["Mg", "18h", 0.1647, 0.8353, 0.1791], ["Zn", "6c", 0, 0, 0.0888]], "relaxed_in": "r²SCAN", "starting_structure": "a calculated one from the Alexandria database"}, "ground_state": {"method": "r²SCAN", "program": "dft", "energy_above_hull_meV_per_atom": 60, "magnetic_order": "none"}, "notes_on_the_results": {"notes": ["The free electrons' plasma energy is 3.24 eV (3.0 across c and 3.7 along c). The plasmon is given for light polarised along c, where the crystal conducts best. With the transitions between bands, the lowest plasmon lies at 9.98 eV, where that polarisation's ε₁ rises through zero and ε₂, with the free electrons' part, is 0.18.", "For light polarised along c, the ε₂ of the transitions between bands is already over 1 at 0.3 eV, the lowest energy that is looked at, so no onset is given. A clear window, in which it stays under 1 just above the plasmon, is looked for only where the plasmon lies under 5 eV.", "The absorption of a small sphere of it in water has no strong, clear peak between 0.5 and 5 eV, but rises to 429 μm² per μm³ by 5 eV. The sphere's plasmon needs ε₁ near −3.5 and a small ε₂."]}, "run_times": {"this_property": ["r²SCAN single point with independent-particle optics (19 atoms, 175 k-points, 243 bands, k·p interpolation between the k-points): 59 s on 16 vCPUs (AMD EPYC)."]}}